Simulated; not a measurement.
{"formula": "Sr2CuO2Cl", "space_group": "R-3m", "property": "electric field gradients and quadrupole couplings", "method": {"name": "r²SCAN", "program": "dft", "known_error": "In our tests on 74 crystals, 83 quadrupole couplings of various elements lay typically 10% from the measured ones, and within 25% four times in five, though small ones can be far off."}, "notes": ["The gradients are for atoms at rest. Vzz is the tensor's principal value of largest size. A coupling is the size of eQVzz/h, for the isotope's tabulated quadrupole moment Q (Stone, IAEA, INDC(NDS)-0833, 2021).", "The remaining notes are on the crystal's structure and ground state.", "r²SCAN puts Cu's and Ag's filled d levels too high, so such a compound's gap is typically 0.8 to 1.5 eV too narrow, and can close."], "structure": {"cell": {"a": 4.012, "c": 27.456}, "sites": [["Sr", "6c", 0, 0, 0.2441], ["Cu", "3a", 0, 0, 0], ["O", "6c", 0, 0, 0.0653], ["Cl", "3b", 0, 0, 0.5]], "relaxed_in": "r²SCAN", "starting_structure": "a measured one from the Crystallography Open Database"}, "values": {"sites": {"Sr": {"Vzz_1e21_V_per_m2": 10.6, "asymmetry": 0.0, "isotope": "87Sr", "quadrupole_coupling_size_MHz": 78.5, "highest_NQR_line_MHz": 13.1}, "Cu": {"Vzz_1e21_V_per_m2": -10.0, "asymmetry": 0.0, "Vzz_axis": "along c (towards a neighbouring O)", "isotope": "63Cu", "quadrupole_coupling_size_MHz": 53.4, "highest_NQR_line_MHz": 26.7}, "O": {"Vzz_1e21_V_per_m2": 5.67, "asymmetry": 0.0, "isotope": "17O", "quadrupole_coupling_size_MHz": 3.51, "highest_NQR_line_MHz": 1.05}, "Cl": {"Vzz_1e21_V_per_m2": 0.67, "asymmetry": 0.0, "isotope": "35Cl", "quadrupole_coupling_size_MHz": 1.33, "highest_NQR_line_MHz": 0.663}}}, "ground_state": {"method": "r²SCAN", "program": "dft", "energy_above_hull_meV_per_atom": 0, "magnetic_order": "none"}, "notes_on_the_results": {"notes": ["By Löwdin's projections, Cu's d orbitals hold 9.59 electrons, and dxy + dx²−y² − (dxz + dyz)/2 − dz² is +0.35, with z along the axis of Vzz. These counts move charge from anions to cations, so they compare only between sites with like neighbours, and to about 0.03 electron. A positive imbalance makes Vzz more positive, but uneven p orbitals, which aren't counted, often outweigh it.", "The remaining notes are on the crystal's structure and ground state.", "The crystal's relaxation began in space group P3_121 with 18 atoms in the primitive cell, and ended within 0.03 Å of the higher symmetry of space group R-3m."]}, "run_times": {"this_property": ["r²SCAN single point with electric field gradients (6 atoms, 392 k-points): 7 s on 4 vCPUs (AMD EPYC).", "r²SCAN single point (6 atoms, 392 k-points): 10 s on 4 vCPUs (AMD EPYC).", "Together these used 68 vCPU-seconds."]}}